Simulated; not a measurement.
{"material": "amorphous Nb₅₈Zr₁₈Te₂₄ oxide", "nominal_atomic_percent": {"Nb": 17.63, "O": 69.6, "Te": 7.29, "Zr": 5.47}, "how_its_cells_were_made": "The learned potential PET-MAD-S 1.6 cooled 6 melts of about 102 atoms (starting temperature 3300 to 3600 K) at 73 to 80 K/ps, with its pressure corrected to DFT's, to 45% of their starting temperature, and then to 300 K in a few ps. VASP, in r²SCAN+rVV10 without spin, then relaxed each glass's atoms and volume at 0 K. Springs kept the hot anions from pairing. So fast a quench leaves more disorder than a real glass has, and the composition may really crystallise or unmix.", "cell": "Number 5 of 6. One cell's values scatter about the glass's.", "atoms_in_the_cell": {"Nb": 18, "O": 71, "Te": 7, "Zr": 6}, "structure": {"method": "A learned potential's quench, last relaxed in r²SCAN+rVV10 by our DFT code.", "cubic_cell_side_angstrom": 11.27, "positions_angstrom": {"Nb": [[0.35, 9.86, 4.18], [4.45, 2.8, 3.67], [9.27, 4.86, 4.83], [8.03, 1.28, 2.33], [8.56, 6.46, 8.31], [3.09, 0.28, 10.26], [5.17, 5.91, 9.71], [0.2, 7.59, 6.35], [3.65, 6.35, 4.3], [4.73, 2.04, 7.5], [1.76, 1.28, 3.23], [10.13, 1.35, 5.57], [9.85, 2.54, 0.06], [6.95, 0.74, 5.6], [2.53, 4.79, 8.24], [8.06, 5.82, 0.34], [7.75, 8.44, 5.67], [3.93, 8.03, 7.0]], "O": [[7.77, 8.07, 7.49], [4.32, 4.0, 7.53], [4.41, 1.49, 9.19], [10.25, 0.44, 10.84], [10.46, 4.16, 3.63], [7.78, 10.34, 5.76], [2.12, 3.48, 9.39], [2.93, 9.52, 7.39], [3.94, 4.77, 10.49], [0.89, 10.96, 2.59], [7.28, 7.0, 1.49], [0.31, 2.96, 11.1], [9.83, 6.9, 0.94], [8.93, 6.41, 3.52], [9.51, 8.16, 5.43], [6.72, 3.22, 7.42], [5.23, 7.48, 10.72], [2.76, 3.02, 4.44], [1.93, 0.45, 8.86], [6.8, 6.67, 5.29], [6.87, 4.6, 1.77], [1.84, 11.02, 4.83], [1.9, 7.2, 6.85], [5.4, 8.98, 5.84], [7.83, 10.89, 1.99], [6.11, 2.16, 2.49], [7.81, 10.73, 9.67], [3.07, 1.67, 0.15], [7.5, 4.4, 4.45], [8.28, 1.56, 4.3], [7.67, 2.21, 0.55], [6.64, 4.87, 10.59], [0.94, 7.98, 11.22], [6.88, 8.59, 3.72], [3.27, 1.29, 6.69], [4.57, 10.28, 10.5], [8.35, 5.2, 6.71], [1.57, 4.29, 6.74], [6.03, 0.62, 7.21], [9.19, 2.14, 9.43], [1.54, 2.66, 2.06], [0.39, 9.53, 6.34], [4.34, 6.19, 6.1], [10.39, 8.91, 2.73], [9.98, 3.35, 6.06], [4.8, 7.0, 2.95], [9.13, 4.8, 9.07], [9.29, 4.35, 0.5], [10.15, 10.97, 4.61], [3.33, 8.11, 4.93], [10.95, 5.85, 5.49], [0.75, 8.03, 4.41], [3.64, 1.11, 3.08], [11.25, 0.89, 6.92], [1.75, 10.46, 11.16], [5.01, 4.77, 4.24], [5.29, 8.72, 8.33], [1.31, 5.38, 0.55], [4.12, 3.67, 1.88], [10.6, 9.52, 9.65], [10.3, 7.11, 7.86], [8.6, 1.35, 6.8], [8.12, 7.03, 10.08], [1.45, 6.08, 9.16], [3.81, 6.56, 8.45], [5.83, 11.16, 4.27], [0.4, 2.06, 4.5], [2.05, 5.52, 3.86], [5.53, 2.35, 5.24], [6.39, 5.89, 8.15], [9.82, 1.76, 1.81]], "Te": [[0.24, 6.33, 10.6], [9.48, 11.23, 9.13], [6.02, 9.17, 9.98], [5.18, 9.39, 3.97], [10.58, 7.05, 2.67], [0.0, 9.79, 0.14], [5.95, 3.21, 0.81]], "Zr": [[1.79, 11.12, 6.91], [2.3, 3.59, 0.31], [6.68, 6.17, 3.26], [0.96, 4.11, 4.83], [6.1, 4.9, 6.28], [8.67, 3.28, 7.78]]}}, "density": {"method": "The volume that VASP's r²SCAN+rVV10 gave after the learned potential's quench.", "known_error": "It was 4% from the measured density (root mean square) in 45 oxide glasses and dense films.", "g_per_cm3": 4.93}, "thermal_conductivity": {"method": "Calculated by the harmonic theory of Allen and Feldman, in r²SCAN+rVV10 without spin, by our plane-wave PAW DFT code. That relaxed the cell's atoms again at its volume, to 0.003 eV/Å, and found its force constants by perturbation theory, at 500 eV and Γ. They were interpolated to 4×4×4 wavevectors, with the long-ranged forces of the Born charges. A mode's diffusivity sums its couplings to the others by the heat flux, and we gave that sum's delta function a Gaussian's standard deviation of 1.1 meV, which is four spacings of the lower half of the modes. The modes have Bose–Einstein statistics, and the structure is frozen at every temperature. Anharmonicity, the long free paths of sound waves, any electrons' heat and a film's interfaces are left out.", "known_error": "It usually reads low, and it failed its check on films. For about 55 bulk oxide glasses at room temperature, it gave a median 0.8 of the measured value, and 0.65 to 1.1 for eight in ten. About a quarter of those were measured as diffusivities, which we multiplied by our own heat capacities. For 19 oxide and nitride films the median was 0.8 too, but that range was 0.5 to 1.6, and it predicted the changes between one laboratory's films no better than assuming none. In–Zn and In–Ga–Zn oxides read 0.45 to 0.75, and no oxide of Hf or Zr could be checked. Other temperatures are nearly unchecked, and the cold values can be much lower still, as Si₃N₄'s was at 100 K.", "at_300_k_w_per_m_k": 0.731, "along_x_y_and_z_at_300_k_w_per_m_k": [0.784, 0.792, 0.616], "by_temperature_w_per_m_k": {"100 K": 0.368, "150 K": 0.507, "200 K": 0.607, "250 K": 0.679, "300 K": 0.731, "400 K": 0.797, "500 K": 0.835, "600 K": 0.858}}, "dielectric_response": {"method": "Perturbation theory in r²SCAN+rVV10 by our DFT code, on a shifted 2×2×2 mesh, with the ions' part from the harmonic modes at Γ. One soft mode can dominate that part in a cell.", "known_error": "These weren't themselves checked against measurements. In 356 oxide cells both constants were a median 2% above those of a method in VASP, whose static constant erred by about 25% against measured oxides. That one was 1.6 to 1.8 times too high for five of nine films with much La or Zr, and only 0.4 to 0.6 of the four highest measured constants, those of Nb₂O₅, SrTa₂O₆, LaLuO₃ and a bismuth borate.", "electronic_dielectric_constant": 4.65, "static_dielectric_constant": 23.9, "mean_born_charges_e": {"Nb": 6.03, "O": -2.44, "Te": 4.39, "Zr": 5.66}}, "run_times": ["r²SCAN+rVV10 relaxation, perturbation theory with a field and Allen–Feldman sums in our DFT code (102 atoms): 695 s on 16 vCPUs (AMD EPYC)."]}